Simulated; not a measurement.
{"material": "amorphous Ta₆₃Ti₃₇ oxide", "family": "optical oxide films and glasses", "design": {"base": "Ta", "second": "Ti", "second_percent": 37, "third": null, "third_percent": 0, "fourth": null, "fourth_percent": 0}, "nominal_atomic_percent": {"O": 69.83, "Ta": 19.0, "Ti": 11.16}, "method": "One cell of this glass, which learned potentials quenched from the melt and DFT then relaxed. One cell's values scatter about the glass's. Springs kept the hot anions from pairing. So fast a quench leaves more disorder than a real glass has, and the composition may really crystallise or unmix. VASP then calculated the cells in r²SCAN+rVV10 at one k-point, without spin. A cell counts as relaxed if no force is over 0.15 eV/Å. A learned potential proposes how the ions follow a strain or a field, and directions in which it slides are pinned. That can leave one cell's modulus a fifth too high. The moduli are Voigt's averages, an upper bound. Neighbours are counted within 1.32 times the cation's usual distance to its three nearest anions, and their means are over the cations. The mean bond length averages each kind of bond's median. The formation energy is from the elements' crystals and molecules, whose runs had their own cutoff and k-meshes, with no correction. The electrons' responses are plain r²SCAN's. The spectrum is of independent electrons on a finer mesh, with the empty bands raised by HSE06's shift. Tauc's line is fitted where α is 30,000 to 200,000 per cm, and no gap is given where it ends well below the cells' lowest transitions. The index is at 633 nm, from ε∞ in a finite field, with that spectrum's dispersion.", "check_against_measurements": {"summary": "Against measurements on dense films and bulk glasses of oxides and oxynitrides, this method's mean error, and its root-mean-square error in a change, were: density 1% low and 5% (45 cases); Young's modulus 18% low and 21% (29 cases); index 1% high and 3% (34 cases); dielectric constant κ 3% low and 37% (76 cases); Tauc gap 13% low and 23% (31 cases, and 1 with no value). Over amorphous materials of all sorts, they were 1% high and 2% for 50 bond lengths, and 1% high and 13% for 53 coordination numbers. No formation energy or thermal conductivity was compared.", "properties": {"density": {"bar": "met", "least_change_taken_as_resolved": "12%"}, "Young's modulus": {"bar": "missed, with an error in a change of 21% (23% among films), against a bar of 11% and 64% for predicting no change", "least_change_taken_as_resolved": "26%"}, "refractive index": {"bar": "missed, with an error in a change of 4.1% among films, against a bar of 3.5% and 19% for predicting no change", "least_change_taken_as_resolved": "7%"}, "dielectric constant κ": {"bar": "missed, with an error in a change of 37% (45% among films), against a bar of 15% and 90% for predicting no change", "least_change_taken_as_resolved": "57%"}, "Tauc gap": {"bar": "missed, with an error in a change of 23%, against a bar of 9% and 39% for predicting no change", "least_change_taken_as_resolved": "26%"}, "mean bond length": {"bar": "missed, with an error in a change of 2.7% among films, against a bar of 2% and 22% for predicting no change", "least_change_taken_as_resolved": "4%"}, "mean coordination number": {"bar": "missed, with an error in a change of 13% (15% among films), against a bar of 10% and 69% for predicting no change", "least_change_taken_as_resolved": "17%"}}}, "atoms_in_the_cell": {"O": 67, "Ta": 18, "Ti": 11}, "density_g_per_cm3": 6.342, "youngs_modulus_gpa": 94.82, "mean_coordination": 5.483, "mean_bond_length_angstrom": 1.932, "formation_energy_ev_per_atom": -3.12, "bulk_modulus_gpa": 75.895, "shear_modulus_gpa": 36.702, "failures": [], "structure_from_the_learned_potential": {"cubic_cell_side_angstrom": 10.846, "positions_angstrom": {"O": [[6.161, 10.074, 9.903], [0.935, 10.294, 9.477], [3.6, 10.81, 8.814], [1.212, 7.453, 6.098], [10.823, 9.223, 4.492], [4.393, 9.681, 2.275], [4.155, 6.978, 1.508], [7.094, 2.234, 4.762], [4.398, 2.648, 9.499], [4.953, 1.443, 3.096], [8.997, 2.405, 6.611], [2.889, 2.137, 7.51], [7.034, 3.398, 1.11], [9.85, 8.831, 0.122], [6.977, 5.339, 10.351], [0.913, 5.316, 9.961], [8.966, 4.32, 5.037], [8.905, 7.224, 5.202], [6.004, 6.573, 6.673], [4.407, 1.065, 5.522], [4.95, 3.511, 6.208], [7.432, 7.995, 8.692], [5.538, 4.514, 8.622], [9.764, 0.904, 0.095], [5.557, 6.701, 3.662], [3.437, 6.448, 5.307], [4.582, 0.703, 0.546], [4.095, 9.052, 10.804], [5.087, 8.971, 7.592], [5.751, 0.504, 7.719], [1.855, 10.33, 1.312], [10.199, 3.563, 8.759], [4.939, 6.938, 9.281], [8.108, 5.27, 7.823], [0.406, 5.536, 3.966], [6.962, 8.385, 1.211], [8.422, 5.138, 2.557], [0.354, 1.268, 7.529], [2.13, 3.956, 4.941], [0.522, 4.025, 1.436], [10.166, 9.634, 6.885], [0.09, 5.16, 6.686], [2.743, 5.023, 7.456], [2.452, 8.062, 8.44], [1.524, 7.764, 0.361], [9.297, 3.387, 0.202], [4.691, 4.391, 0.83], [9.474, 7.438, 2.582], [2.457, 2.349, 2.29], [6.769, 1.918, 10.119], [5.187, 4.015, 3.635], [2.203, 10.241, 6.852], [10.289, 10.198, 2.152], [1.456, 2.225, 9.996], [2.049, 8.323, 3.08], [8.114, 9.479, 3.595], [10.72, 7.626, 8.522], [2.371, 0.148, 3.758], [8.638, 1.942, 2.625], [7.492, 9.475, 6.302], [8.44, 0.139, 8.43], [9.303, 0.494, 5.162], [10.819, 2.682, 3.946], [9.399, 6.183, 0.065], [2.732, 5.102, 2.746], [4.456, 9.184, 5.242], [7.381, 0.008, 1.251]], "Ta": [[8.986, 2.271, 4.465], [9.446, 4.175, 7.21], [4.008, 3.654, 7.733], [1.775, 5.527, 5.872], [9.077, 9.146, 5.194], [4.508, 5.308, 2.48], [6.572, 6.311, 8.533], [1.369, 3.672, 3.068], [6.996, 9.819, 8.105], [4.997, 7.362, 5.286], [1.836, 0.95, 8.644], [3.503, 0.72, 2.291], [2.984, 8.374, 1.438], [8.705, 8.939, 1.852], [9.44, 5.899, 3.942], [0.083, 7.012, 10.218], [8.146, 1.724, 0.795], [4.099, 10.52, 6.636]], "Ti": [[5.162, 0.933, 9.635], [5.777, 9.758, 0.911], [1.075, 9.856, 3.213], [0.086, 10.362, 0.292], [5.833, 3.728, 10.445], [0.308, 3.652, 10.421], [1.034, 8.65, 7.341], [5.366, 2.473, 4.639], [4.032, 8.485, 9.06], [8.318, 4.846, 0.753], [9.623, 0.597, 7.101]]}}, "structure_relaxed_by_dft": {"cubic_cell_side_angstrom": 10.833, "positions_angstrom": {"O": [[6.098, 10.014, 9.855], [0.933, 10.246, 9.458], [3.584, 10.74, 8.82], [1.169, 7.455, 6.081], [10.807, 9.249, 4.509], [4.398, 9.682, 2.273], [4.211, 7.014, 1.496], [7.091, 2.254, 4.746], [4.392, 2.637, 9.51], [4.972, 1.489, 3.055], [8.976, 2.397, 6.606], [2.958, 2.042, 7.493], [7.042, 3.365, 1.114], [9.831, 8.776, 0.112], [7.004, 5.314, 10.353], [1.047, 5.301, 9.889], [8.97, 4.308, 5.044], [8.887, 7.222, 5.184], [6.009, 6.569, 6.718], [4.385, 1.112, 5.47], [4.973, 3.51, 6.23], [7.444, 7.996, 8.683], [5.489, 4.537, 8.658], [9.751, 0.832, 0.086], [5.513, 6.766, 3.738], [3.451, 6.519, 5.445], [4.56, 0.697, 0.531], [4.045, 9.049, 10.789], [5.044, 8.952, 7.493], [5.706, 0.506, 7.697], [1.878, 10.31, 1.315], [10.175, 3.599, 8.771], [4.948, 7.0, 9.3], [8.092, 5.273, 7.821], [0.421, 5.552, 3.963], [6.928, 8.312, 1.183], [8.447, 5.049, 2.562], [0.333, 1.309, 7.538], [2.157, 3.974, 4.92], [0.547, 4.08, 1.413], [10.121, 9.626, 6.882], [0.1, 5.139, 6.677], [2.7, 4.965, 7.465], [2.418, 8.039, 8.444], [1.518, 7.743, 0.394], [9.311, 3.302, 0.225], [4.71, 4.411, 0.859], [9.419, 7.388, 2.553], [2.464, 2.371, 2.268], [6.757, 1.886, 10.105], [5.207, 4.067, 3.654], [2.139, 10.267, 6.875], [10.295, 10.129, 2.142], [1.448, 2.224, 9.972], [2.053, 8.319, 3.114], [8.106, 9.459, 3.555], [10.679, 7.595, 8.486], [2.376, 0.181, 3.748], [8.622, 1.862, 2.621], [7.427, 9.442, 6.245], [8.383, 0.135, 8.401], [9.271, 0.489, 5.168], [10.807, 2.705, 3.905], [9.497, 6.06, 0.04], [2.754, 5.158, 2.752], [4.359, 9.258, 5.204], [7.383, 10.762, 1.202]], "Ta": [[8.98, 2.274, 4.455], [9.422, 4.175, 7.193], [4.002, 3.628, 7.737], [1.785, 5.538, 5.873], [9.044, 9.143, 5.166], [4.536, 5.372, 2.504], [6.561, 6.301, 8.558], [1.385, 3.707, 3.051], [6.962, 9.773, 8.065], [5.002, 7.46, 5.375], [1.815, 0.916, 8.629], [3.515, 0.743, 2.27], [2.98, 8.374, 1.46], [8.675, 8.9, 1.799], [9.435, 5.892, 3.931], [0.148, 6.956, 10.167], [8.141, 1.689, 0.783], [4.047, 10.572, 6.607]], "Ti": [[5.148, 0.922, 9.606], [5.764, 9.696, 0.893], [1.087, 9.853, 3.239], [0.096, 10.304, 0.306], [5.816, 3.719, 10.457], [0.334, 3.677, 10.39], [0.993, 8.642, 7.333], [5.364, 2.508, 4.623], [4.0, 8.519, 9.034], [8.348, 4.789, 0.758], [9.599, 0.604, 7.103]]}}, "run_times": ["melt and quench on the learned potential PET-MAD-S 1.6 (with VASP's single points, to correct its pressure), 5 runs (96 to 103 atoms): 6,305 to 7,083 s each on 4 vCPUs (Intel Xeon).", "r²SCAN+rVV10 relaxation in VASP, 6 runs (96 to 103 atoms): 737 to 2,125 s each on 16 vCPUs (AMD EPYC).", "r²SCAN response to a field in VASP, 4 runs (96 to 103 atoms): 1,374 to 3,543 s each on 16 vCPUs (AMD EPYC, Intel Xeon).", "r²SCAN+rVV10 force constants in VASP, 4 runs (96 to 103 atoms): 608 to 1,209 s each on 16 vCPUs (AMD EPYC).", "r²SCAN+rVV10 elastic constants in VASP, 6 runs (96 to 103 atoms): 835 to 1,328 s each on 16 vCPUs (AMD EPYC, Intel Xeon).", "HSE06 levels in VASP, 4 runs (96 to 103 atoms): 181 to 357 s each on 16 vCPUs (AMD EPYC).", "r²SCAN optical spectrum in VASP, 4 runs (96 to 103 atoms): 520 to 1,040 s each on 16 vCPUs (AMD EPYC).", "r²SCAN response to a field in VASP (again, by damped steps, as the Born charges had missed their sum rule) (103 atoms): 3,662 s on 16 vCPUs (AMD EPYC).", "melt and quench on the learned potential PET-MAD-S 1.6 (96 atoms): 4,000 s on 4 vCPUs (Intel Xeon)."]}